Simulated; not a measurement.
{"formula": "Ba4Ag2In", "space_group": "R-3m", "property": "Bader charges", "method": {"name": "r²SCAN, with Bader's analysis of the density", "program": "our DFT code", "known_error": "In our tests on over 100 crystals, our DFT code's and VASP's mean charges of an element differed by 0.01 e in the median, and by about 0.3 e at most, in perchlorates, where our DFT code's match a calculation with all the electrons."}, "notes": ["Sites are numbered by element in the order of the structure's list, and are given only where an element's atoms differ by 0.05 e or more.", "A Bader charge is not an oxidation state: in a salt it's usually smaller, and in an alloy it also counts how the atoms share the space.", "Our own script averages the atoms' charges, and gives any maximum of the density on a bond between two like atoms of a non-metal or metalloid to those atoms.", "Electrons between the atoms, as in an electride, count as an atom's unless the density has a maximum there."], "caution": "The crystal's structure or ground state is in some doubt; see the notes after the results.", "values": {"mean_charges_e": {"Ba": 1.05, "Ag": -1.39, "In": -1.41}, "charges_of_unlike_sites_e": {"Ba1": 1.02, "Ba2": 1.08}, "mean_basin_volumes_Å3": {"Ba": 35.5, "Ag": 48.4, "In": 44.8}}, "structure": {"cell": {"a": 5.881, "c": 28.422}, "sites": [["Ba", "6c", 0, 0, 0.1241], ["Ba", "6c", 0, 0, 0.3751], ["Ag", "6c", 0, 0, 0.2505], ["In", "3a", 0, 0, 0]], "relaxed_in": "r²SCAN", "starting_structure": "a calculated one from the Alexandria database"}, "ground_state": {"method": "r²SCAN", "program": "our DFT code", "energy_above_hull_meV_per_atom": 52, "magnetic_order": "ferromagnetic", "kind_of_order_is_decided_in_this_method": false}, "notes_on_the_results": {"notes": ["The remaining notes are on the crystal's structure and ground state.", "DFT often gives a metal weak moments that the real one lacks, so this one's may not be real."]}, "run_times": {"this_property": ["Our DFT code, r²SCAN single point with Bader charges (7 atoms, 338 k-points, spin-polarised): 84 s on 4 vCPUs (Intel Xeon)."]}}